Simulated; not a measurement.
{"formula": "La3BiO7", "space_group": "Cmcm", "property": "surface energy and band edges", "of": {"face": "(0 1 1)", "termination": "2 O, with O at 1.09 Å and 2 O at 1.50 Å beneath it as cut"}, "method": {"name": "r²SCAN on a slab, with HSE06 for the band edges that are marked so", "program": "dft", "known_error": "In our tests on ten faces, ionisation energies were on average 0.4 eV off in HSE06 and 0.8 in r²SCAN, and up to 1.1 and 1.7 too low (MgO), and seven faces' affinities 0.3 and 0.4 eV off on average, and up to 0.9 and 1.2; the surface energy is untested."}, "notes": ["The band edges are the crystal's own, and leave out the face's states in the gap.", "The cut isn't flat, but goes round some atoms.", "The cut breaks 14.8 La–O (2.46 to 2.76 Å) and 5.5 Bi–O (2.09 to 2.14 Å) bonds per nm², for the two new faces together.", "The slab is bare and stoichiometric. A learned potential (PET-OMat) chose its cut and starting positions, from which r²SCAN relaxed it, with its middle held. A reconstruction may have been missed.", "The remaining notes are on the crystal's structure and ground state.", "The gap in r²SCAN is typically 20 to 30% too narrow, by our tests."], "caution": "Some of these results are doubtful; see the notes after them.", "structure": {"cell": {"a": 7.856, "b": 11.203, "c": 7.996}, "sites": [["La", "4a", 0, 0, 0], ["La", "8g", 0.2358, 0.2642, 0.25], ["Bi", "4b", 0, 0.5, 0], ["O", "4c", 0, 0.1349, 0.25], ["O", "4c", 0, 0.4314, 0.25], ["O", "4c", 0, 0.8718, 0.25], ["O", "16h", 0.198, 0.3763, 0.5275]], "relaxed_in": "r²SCAN", "starting_structure": "a calculated one from the Alexandria database", "slab": {"atoms": 132, "thickness_A": 19.5, "surface_cell": {"a": 7.86, "b": 13.76, "gamma": 90.0}}}, "values": {"surface_energy_J_per_m2": 0.94, "ionisation_energy_eV": 6.04, "electron_affinity_eV": 4.21, "ionisation_energy_hse06_eV": 6.72, "electron_affinity_hse06_eV": 4.0, "gap_at_face_eV": 0.78, "filled_surface_states_above_valence_top_eV": 1.05, "tensile_surface_stress_averaged_over_directions_N_per_m": 0.6, "outer_atoms_move_out_from_slab_middle_A": {"O": -0.98}}, "ground_state": {"method": "r²SCAN", "program": "dft", "energy_above_hull_meV_per_atom": 0, "magnetic_order": "none"}, "notes_on_the_results": {"notes": ["Relaxing forms new O–O bonds of 1.48 Å.", "It moves O atoms by up to 2.3 Å, so the values are of a face that has rearranged, and may no longer end as it was cut.", "The values leave out spin–orbit coupling, which takes the crystal's gap from 1.83 to 1.86 eV, and can move both band edges.", "Another cut of this face gives 0.8 J/m²."]}, "run_times": {"this_property": ["The learned potential PET-OMat, first guess at the structure, which DFT may not use (22 atoms): 9 s on 4 vCPUs (AMD EPYC).", "The learned potential PET-OMat, screening and relaxations of candidate slabs, 4 runs: from 2.5 min (at most 128 atoms, 1 face) to 6.9 min (at most 128 atoms, 13 faces) on 16 vCPUs, summing to 16 min.", "r²SCAN relaxation in a fixed cell, 3 runs (88 atoms, 6 k-points, cell with vacuum): from 44 s (7 steps) to 3.0 min (13 steps) on 16 vCPUs, summing to 4.5 min.", "r²SCAN single point, 5 runs: from 65 s (44 atoms, 24 k-points) to 4.4 min (88 atoms, 6 k-points, cell with vacuum) on 4 vCPUs, summing to 9.6 min.", "r²SCAN single point, 2 runs (88 atoms, cell with vacuum): 28 s (6 k-points) and 72 s (12 k-points) on 16 vCPUs.", "r²SCAN relaxation in a fixed cell, 9 runs (cell with vacuum): from 44 s (44 atoms, 9 k-points, 7 steps) to 5.8 min (132 atoms, 6 k-points, 10 steps) on 16 vCPUs, summing to 17 min.", "r²SCAN single point (132 atoms, 6 k-points, cell with vacuum): 5 s on one H100 GPU.", "r²SCAN single point, 17 runs (cell with vacuum): from 22 s (66 atoms, 9 k-points) to 3.6 min (132 atoms, 12 k-points) on 16 vCPUs, summing to 19 min.", "r²SCAN single point, 5 runs: from 20 s (22 atoms, 36 k-points) to 2.7 min (22 atoms, 616 k-points) on 4 vCPUs (Intel Xeon), summing to 5.6 min.", "r²SCAN single point with band energies, 6 runs (cell with vacuum): from 69 s (66 atoms, 9 k-points, bands at 13 k-points) to 7.1 min (132 atoms, 12 k-points, bands at 14 k-points) on 16 vCPUs (Intel Xeon), summing to 24 min.", "r²SCAN single point with band energies, 2 runs (22 atoms, bands at 1 k-point): 14 s (3×3×3 k-mesh) and 24 s (36 k-points) on 4 vCPUs (Intel Xeon).", "HSE06 single point with band energies (22 atoms, 36 k-points, bands at 1 k-point): 68 s on 16 vCPUs (Intel Xeon).", "HSE06 single point, 6 runs (cell with vacuum): from 54 s (44 atoms, 4 k-points) to 19 min (88 atoms, 6 k-points) on 16 vCPUs (Intel Xeon), summing to 33 min.", "Together these used 32 vCPU-hours and 5 s of an H100.", "These runs were for 7 cuts of its faces together."]}}